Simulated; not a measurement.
{"formula": "La5NiZn2", "space_group": "Pbam", "property": "electric field gradients and quadrupole couplings", "method": {"name": "r²SCAN", "program": "our DFT code", "known_error": "In our tests on 74 crystals, 83 quadrupole couplings of various elements lay typically 10% from the measured ones, and within 25% four times in five, though small ones can be far off."}, "notes": ["The gradients are for atoms at rest. Vzz is the tensor's principal value of largest size. A coupling is the size of eQVzz/h, for the isotope's tabulated quadrupole moment Q (Stone, IAEA, INDC(NDS)-0833, 2021). A site's number counts its element's sites in the structure's order.", "The gradient at Ni is less sure than the known error says. In our repeats of gradients over 0.3 × 10²¹ V/m² that passed our other checks, our DFT code's and VASP's sizes differed by over a quarter at 17 of 48 sites of Ni and 12 of 44 of Ir, against 4% of all others."], "caution": "Some of these results are doubtful; see the notes after them.", "structure": {"cell": {"a": 7.977, "b": 11.504, "c": 5.046}, "sites": [["La", "2a", 0, 0, 0], ["La", "4g", 0.1484, 0.3066, 0], ["La", "4h", 0.1691, 0.5975, 0.5], ["Ni", "2c", 0, 0.5, 0], ["Zn", "4h", 0.071, 0.8568, 0.5]], "relaxed_in": "r²SCAN", "starting_structure": "a guess, made by putting other elements into a known structure and scaling its cell"}, "values": {"sites": {"La1": {"Vzz_1e21_V_per_m2": -15.6, "asymmetry": 0.9, "Vzz_axis": "along c", "isotope": "139La", "quadrupole_coupling_size_MHz": 77.6, "highest_NQR_line_MHz": 15.2}, "La2": {"Vzz_1e21_V_per_m2": 14.1, "asymmetry": 0.22, "Vzz_axis": "towards a neighbouring Ni", "isotope": "139La", "quadrupole_coupling_size_MHz": 70.2, "highest_NQR_line_MHz": 15.0}, "La3": {"Vzz_1e21_V_per_m2": 4.53, "asymmetry": 0.13, "Vzz_axis": "towards a neighbouring Zn", "isotope": "139La", "quadrupole_coupling_size_MHz": 22.5, "highest_NQR_line_MHz": 4.82}, "Ni": {"Vzz_1e21_V_per_m2": 18.2, "asymmetry": 0.16, "isotope": "61Ni", "quadrupole_coupling_size_MHz": 71.4, "highest_NQR_line_MHz": 35.8}, "Zn": {"Vzz_1e21_V_per_m2": 3.06, "asymmetry": 0.02, "isotope": "67Zn", "quadrupole_coupling_size_MHz": 9.02, "highest_NQR_line_MHz": 2.71}}}, "ground_state": {"method": "r²SCAN", "program": "our DFT code", "energy_above_hull_meV_per_atom": 30, "magnetic_order": "none"}, "notes_on_the_results": {"notes": ["At Ni and Zn, a coarser mesh of k-points may change the gradient by up to a quarter, or by 0.04 × 10²¹ V/m² where it is small.", "Where the asymmetry is near 1, Vzz's sign and axis say little."]}, "run_times": {"this_property": ["Our DFT code, r²SCAN single point with electric field gradients, 2 runs (16 atoms): 29 s (210 k-points) and 70 s (432 k-points) on 16 vCPUs (Intel Xeon)."]}}